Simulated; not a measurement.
{"material": "amorphous In₅₄Zn₃₉Ga₇ oxide", "family": "amorphous oxide semiconductors", "design": {"base": "In", "second": "Zn", "second_percent": 39, "third": "Ga", "third_percent": 7, "fourth": null, "fourth_percent": 0}, "nominal_atomic_percent": {"Ga": 3.04, "In": 23.43, "O": 56.62, "Zn": 16.92}, "method": "One cell of this glass, which learned potentials quenched from the melt and DFT then relaxed. One cell's values scatter about the glass's. Springs kept the hot anions from pairing. So fast a quench leaves more disorder than a real glass has, and the composition may really crystallise or unmix. VASP then calculated the cells in r²SCAN+rVV10 at one k-point, without spin. A cell counts as relaxed if no force is over 0.15 eV/Å. A learned potential proposes how the ions follow a strain or a field, and directions in which it slides are pinned. That can leave one cell's modulus a fifth too high. The moduli are Voigt's averages, an upper bound. Neighbours are counted within 1.32 times the cation's usual distance to its three nearest anions, and their means are over the cations. The mean bond length averages each kind of bond's median. The formation energy is from the elements' crystals and molecules, whose runs had their own cutoff and k-meshes, with no correction. The electrons' responses are plain r²SCAN's. The spectrum is of independent electrons on a finer mesh, with the empty bands raised by HSE06's shift. Tauc's line is fitted where α is 30,000 to 200,000 per cm, and no gap is given where it ends well below the cells' lowest transitions. The index is at 633 nm, from ε∞ in a finite field, with that spectrum's dispersion.", "check_against_measurements": {"summary": "Against measurements on dense films and bulk glasses of oxides and oxynitrides, this method's mean error, and its root-mean-square error in a change, were: density 1% low and 5% (45 cases); Young's modulus 18% low and 21% (29 cases); index 1% high and 3% (34 cases); dielectric constant κ 3% low and 37% (76 cases); Tauc gap 13% low and 23% (31 cases, and 1 with no value). Over amorphous materials of all sorts, they were 1% high and 2% for 50 bond lengths, and 1% high and 13% for 53 coordination numbers. No formation energy or thermal conductivity was compared.", "properties": {"density": {"bar": "met", "least_change_taken_as_resolved": "12%"}, "Young's modulus": {"bar": "missed, with an error in a change of 21% (23% among films), against a bar of 11% and 64% for predicting no change", "least_change_taken_as_resolved": "26%"}, "refractive index": {"bar": "missed, with an error in a change of 4.1% among films, against a bar of 3.5% and 19% for predicting no change", "least_change_taken_as_resolved": "7%"}, "dielectric constant κ": {"bar": "missed, with an error in a change of 37% (45% among films), against a bar of 15% and 90% for predicting no change", "least_change_taken_as_resolved": "57%"}, "mean bond length": {"bar": "missed, with an error in a change of 2.7% among films, against a bar of 2% and 22% for predicting no change", "least_change_taken_as_resolved": "4%"}, "mean coordination number": {"bar": "missed, with an error in a change of 13% (15% among films), against a bar of 10% and 69% for predicting no change", "least_change_taken_as_resolved": "17%"}}}, "atoms_in_the_cell": {"Ga": 3, "In": 23, "O": 55, "Zn": 16}, "density_g_per_cm3": 6.403, "youngs_modulus_gpa": 90.4, "mean_coordination": 5.0, "mean_bond_length_angstrom": 2.09, "formation_energy_ev_per_atom": -1.694, "bulk_modulus_gpa": 101.972, "shear_modulus_gpa": 33.426, "failures": [], "structure_from_the_learned_potential": {"cubic_cell_side_angstrom": 10.776, "positions_angstrom": {"Ga": [[1.461, 4.686, 7.582], [1.276, 1.15, 1.032], [7.512, 8.797, 6.875]], "In": [[0.002, 9.485, 4.386], [5.45, 7.962, 1.405], [9.981, 6.815, 6.665], [9.458, 1.806, 2.943], [7.944, 6.587, 4.007], [6.301, 3.226, 8.772], [4.86, 8.001, 8.589], [8.302, 4.711, 1.105], [7.751, 9.751, 2.464], [9.768, 3.615, 8.804], [2.418, 7.098, 2.061], [4.792, 5.386, 3.77], [2.43, 7.505, 5.922], [3.456, 10.178, 3.317], [3.658, 10.622, 6.238], [0.999, 1.783, 5.879], [2.932, 2.118, 9.217], [1.234, 4.412, 0.439], [0.786, 10.238, 8.311], [4.101, 2.985, 5.879], [10.133, 7.566, 0.837], [1.492, 7.448, 9.184], [6.18, 1.472, 0.666]], "O": [[7.919, 2.605, 1.762], [9.963, 3.886, 0.067], [8.613, 9.148, 0.644], [9.309, 6.157, 2.406], [6.474, 4.339, 10.63], [10.353, 0.713, 1.366], [4.087, 8.617, 6.7], [5.608, 4.406, 5.485], [0.577, 8.213, 2.58], [3.566, 8.825, 1.672], [8.659, 7.875, 7.946], [6.444, 9.359, 8.339], [1.241, 6.505, 0.238], [3.34, 4.154, 10.456], [6.683, 8.056, 3.088], [1.774, 0.561, 10.145], [0.178, 8.888, 10.033], [1.264, 3.444, 9.004], [8.624, 6.445, 10.556], [7.831, 4.415, 8.142], [2.966, 1.334, 4.831], [9.572, 7.839, 4.84], [4.357, 6.121, 1.762], [3.798, 7.144, 4.288], [0.002, 10.765, 6.092], [5.139, 2.767, 1.999], [6.1, 7.608, 10.322], [3.407, 3.854, 3.961], [9.162, 10.597, 3.61], [10.672, 5.491, 8.101], [5.291, 1.201, 6.725], [7.846, 10.428, 6.191], [3.189, 8.663, 9.579], [9.863, 2.562, 6.975], [0.947, 6.086, 5.378], [10.675, 2.885, 4.292], [7.138, 1.532, 9.54], [2.008, 3.608, 6.22], [5.141, 10.217, 4.553], [2.65, 6.101, 7.889], [6.775, 7.44, 5.801], [6.041, 10.383, 1.558], [4.341, 3.316, 8.047], [7.719, 2.213, 4.554], [1.379, 5.381, 2.616], [2.286, 0.805, 7.529], [5.579, 6.036, 8.196], [8.606, 5.346, 5.61], [4.546, 0.863, 9.978], [0.933, 8.296, 7.311], [2.905, 0.628, 1.828], [2.128, 9.392, 4.758], [1.595, 2.82, 1.66], [6.781, 5.103, 2.937], [9.843, 0.482, 8.85]], "Zn": [[0.049, 6.51, 3.623], [4.006, 5.095, 8.885], [5.3, 8.294, 4.906], [3.28, 2.449, 2.638], [5.88, 0.395, 8.516], [6.594, 0.758, 5.269], [9.004, 3.472, 5.481], [7.101, 5.908, 9.49], [4.822, 4.432, 0.887], [3.365, 10.192, 0.024], [6.796, 5.484, 6.615], [1.477, 4.306, 4.243], [9.139, 0.7, 7.078], [7.911, 8.333, 9.751], [6.663, 3.168, 3.269], [9.723, 10.528, 10.575]]}}, "structure_relaxed_by_dft": {"cubic_cell_side_angstrom": 10.739, "positions_angstrom": {"Ga": [[1.455, 4.675, 7.554], [1.266, 1.132, 1.033], [7.48, 8.753, 6.852]], "In": [[0.005, 9.466, 4.367], [5.441, 7.946, 1.392], [9.948, 6.786, 6.647], [9.435, 1.81, 2.932], [7.924, 6.574, 3.985], [6.285, 3.201, 8.704], [4.824, 7.952, 8.55], [8.261, 4.688, 1.11], [7.719, 9.745, 2.469], [9.747, 3.562, 8.797], [2.41, 7.08, 2.04], [4.782, 5.382, 3.744], [2.425, 7.482, 5.897], [3.457, 10.14, 3.291], [3.65, 10.591, 6.208], [0.995, 1.775, 5.863], [2.924, 2.117, 9.193], [1.222, 4.395, 0.467], [0.789, 10.21, 8.286], [4.091, 2.984, 5.853], [10.085, 7.544, 0.838], [1.456, 7.402, 9.139], [6.162, 1.492, 0.664]], "O": [[7.882, 2.586, 1.76], [9.923, 3.852, 0.093], [8.561, 9.119, 0.65], [9.292, 6.13, 2.403], [6.447, 4.287, 10.575], [10.311, 0.673, 1.385], [4.086, 8.59, 6.664], [5.617, 4.376, 5.44], [0.576, 8.207, 2.565], [3.554, 8.797, 1.649], [8.618, 7.817, 7.932], [6.411, 9.312, 8.317], [1.235, 6.485, 0.235], [3.314, 4.119, 10.439], [6.662, 8.038, 3.079], [1.761, 0.556, 10.099], [0.147, 8.857, 9.983], [1.253, 3.428, 8.98], [8.583, 6.41, 10.538], [7.833, 4.374, 8.095], [2.957, 1.337, 4.792], [9.537, 7.824, 4.827], [4.342, 6.109, 1.74], [3.78, 7.129, 4.258], [0.004, 10.719, 6.087], [5.118, 2.755, 2.02], [6.054, 7.553, 10.274], [3.4, 3.865, 3.957], [9.123, 10.579, 3.629], [10.644, 5.497, 8.115], [5.277, 1.212, 6.705], [7.814, 10.388, 6.174], [3.147, 8.642, 9.51], [9.859, 2.559, 6.947], [0.946, 6.053, 5.377], [10.652, 2.881, 4.276], [7.127, 1.516, 9.502], [2.009, 3.59, 6.201], [5.143, 10.197, 4.526], [2.666, 6.09, 7.85], [6.75, 7.393, 5.773], [6.008, 10.354, 1.545], [4.318, 3.311, 8.012], [7.711, 2.211, 4.551], [1.377, 5.371, 2.605], [2.29, 0.811, 7.497], [5.567, 5.997, 8.151], [8.599, 5.337, 5.579], [4.532, 0.87, 9.951], [0.923, 8.267, 7.268], [2.907, 0.626, 1.806], [2.13, 9.369, 4.738], [1.55, 2.803, 1.697], [6.766, 5.099, 2.901], [9.826, 0.544, 8.831]], "Zn": [[0.058, 6.504, 3.628], [3.995, 5.073, 8.878], [5.292, 8.272, 4.879], [3.256, 2.439, 2.653], [5.854, 0.379, 8.495], [6.577, 0.766, 5.244], [8.987, 3.47, 5.473], [7.092, 5.876, 9.438], [4.812, 4.414, 0.889], [3.351, 10.149, 0.022], [6.789, 5.454, 6.585], [1.464, 4.282, 4.223], [9.099, 0.706, 7.059], [7.852, 8.315, 9.722], [6.631, 3.165, 3.288], [9.673, 10.498, 10.532]]}}, "run_times": ["melt and quench on the learned potential PET-MAD-S 1.6 (with VASP's single points, to correct its pressure), 6 runs (97 to 99 atoms): 2,582 to 8,709 s each on 16 vCPUs (AMD EPYC, Intel Xeon).", "r²SCAN+rVV10 relaxation in VASP, 6 runs (97 to 99 atoms): 2,204 to 6,325 s each on 16 vCPUs (AMD EPYC, Intel Xeon).", "r²SCAN response to a field in VASP, 4 runs (97 to 99 atoms): 1,965 to 4,306 s each on 16 vCPUs (AMD EPYC, Intel Xeon).", "r²SCAN+rVV10 force constants in VASP, 4 runs (97 to 99 atoms): 1,420 to 3,662 s each on 16 vCPUs (AMD EPYC, Intel Xeon).", "r²SCAN+rVV10 elastic constants in VASP, 6 runs (97 to 99 atoms): 1,630 to 3,208 s each on 16 vCPUs (AMD EPYC, Intel Xeon).", "HSE06 levels in VASP, 4 runs (97 to 99 atoms): 342 to 750 s each on 16 vCPUs (AMD EPYC, Intel Xeon).", "r²SCAN optical spectrum in VASP, 4 runs (97 to 99 atoms): 1,664 to 2,313 s each on 16 vCPUs (AMD EPYC, Intel Xeon)."]}